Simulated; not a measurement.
{"formula": "Cu2Ga2Te3Se", "space_group": "C2", "property": "surface energy and band edges", "of": {"face": "(1 1 -1)", "terminations": ["CuGaTeSe, with GaTe at 2.01 Å beneath it as cut", "CuTe, with GaTe at 0.16 Å beneath it as cut"]}, "method": {"name": "r²SCAN+rVV10 on a slab, with HSE06 for the band edges that are marked so", "program": "dft", "known_error": "In our tests on ten faces, ionisation energies were on average 0.4 eV off in HSE06 and 0.8 in r²SCAN, and up to 1.1 and 1.7 too low (MgO), and seven faces' affinities 0.3 and 0.4 eV off on average, and up to 0.9 and 1.2; the surface energy is untested."}, "notes": ["The cut breaks 4.1 Ga–Te (2.62 to 2.64 Å), 2.0 Cu–Se (2.41 Å) and 2.0 Cu–Te (2.55 Å) bonds per nm², for the two new faces together.", "The slab's two sides differ, so its energy and stress are their means, and any pair of numbers is in the order of the terminations.", "The slab is bare and stoichiometric. A learned potential (PET-OMat) chose its cut and starting positions, from which r²SCAN+rVV10 relaxed it, with its middle held. A reconstruction may have been missed.", "The remaining notes are on the crystal's structure and ground state.", "r²SCAN+rVV10 puts Cu's and Ag's filled d levels too high, so such a compound's gap is typically 0.6 to 1.1 eV too narrow, and can close.", "With spin–orbit coupling a gap in r²SCAN+rVV10 is usually too narrow, so it needn't be nearer the real one than the gap without."], "values": {"mean_surface_energy_J_per_m2": 0.51, "ionisation_energy_eV": [4.88, 4.8], "electron_affinity_eV": [4.19, 4.11], "ionisation_energy_hse06_eV": [5.29, 5.21], "electron_affinity_hse06_eV": [3.95, 3.87], "mean_tensile_surface_stress_averaged_over_directions_N_per_m": 0.4, "outer_atoms_move_out_from_slab_middle_A": [{"Se": -0.07, "Ga": -0.56, "Cu": -0.55, "Te": 0.38}, {"Te": 0.05, "Cu": -0.71}]}, "structure": {"cell": {"a": 13.085, "b": 5.904, "c": 5.892, "beta": 116.36}, "sites": [["Cu", "4c", 0.1189, 0, 0.8558], ["Ga", "4c", 0.1216, 0.4752, 0.3824], ["Te", "2a", 0, 0.7449, 0], ["Te", "4c", 0.2497, 0.736, 0.7633], ["Se", "2b", 0, 0.2322, 0.5]], "relaxed_in": "r²SCAN+rVV10", "starting_structure": "a calculated one from the Open Quantum Materials Database", "slab": {"atoms": 40, "thickness_A": 20.9, "surface_cell": {"a": 7.18, "b": 7.21, "gamma": 109.1}}}, "ground_state": {"method": "r²SCAN+rVV10", "program": "dft", "energy_above_hull_meV_per_atom": 12, "magnetic_order": "none"}, "notes_on_the_results": {"notes": ["The values leave out spin–orbit coupling, which takes the crystal's gap from 0.69 to 0.56 eV, and can move both band edges.", "Another cut of this face gives 0.5 J/m², as the mean of its two sides."]}, "run_times": {"this_property": ["The learned potential PET-OMat, first guess at the structure, which DFT may not use (8 atoms): 8 s on 4 vCPUs (Intel Xeon).", "The learned potential PET-OMat, screening and relaxations of candidate slabs, 3 runs (at most 128 atoms): from 48 s (1 face) to 3.6 min (15 faces) on 16 vCPUs, summing to 5.3 min.", "r²SCAN+rVV10 single point, 13 runs: from 23 s (8 atoms, 144 k-points) to 11 min (32 atoms, 20 k-points, cell with vacuum) on 4 vCPUs, summing to 39 min.", "r²SCAN+rVV10 single point, 14 runs: from 19 s (24 atoms, 9 k-points, cell with vacuum) to 4.5 min (64 atoms, 40 k-points, cell with vacuum) on 16 vCPUs (AMD EPYC), summing to 14 min.", "r²SCAN+rVV10 relaxation in a fixed cell, 3 runs (24 atoms, 16 k-points, cell with vacuum, 5 steps): 86 s to 4.7 min each on 4 vCPUs, summing to 9.6 min.", "r²SCAN+rVV10 relaxation in a fixed cell, 6 runs (16 k-points, cell with vacuum): from 34 s (24 atoms, 5 steps) to 71 s (40 atoms, 6 steps) on 16 vCPUs (AMD EPYC), summing to 5.5 min.", "r²SCAN+rVV10 relaxation in a fixed cell (40 atoms, 16 k-points, cell with vacuum, 6 steps): 7 s on one H100 GPU.", "r²SCAN+rVV10 single point with band energies, 5 runs (cell with vacuum): from 85 s (32 atoms, 20 k-points, bands at 29 k-points) to 1.8 min (40 atoms, 16 k-points, bands at 20 k-points) on 16 vCPUs (AMD EPYC), summing to 8.1 min.", "r²SCAN+rVV10 single point with band energies, 2 runs (8 atoms, bands at 1 k-point): 15 s (75 k-points) and 17 s (5×5×5 k-mesh) on 4 vCPUs.", "HSE06 single point with band energies (8 atoms, 75 k-points, bands at 1 k-point): 27 s on 16 vCPUs (AMD EPYC).", "HSE06 single point, 5 runs (24 atoms, 9 k-points, cell with vacuum): 7.7 to 15 min each on 16 vCPUs (AMD EPYC), summing to 55 min.", "Together these used 27 vCPU-hours and 7 s of an H100.", "These runs were for 6 cuts of its faces together."]}}